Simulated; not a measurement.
{"formula": "C14H30O22S2Zn", "space_group": "P-1", "property": "electric field gradients and quadrupole couplings", "method": {"name": "r²SCAN+rVV10", "program": "dft", "known_error": "In our tests on 74 crystals, 83 quadrupole couplings of various elements lay typically 10% from the measured ones, and within 25% four times in five, though small ones can be far off."}, "notes": ["The gradients are for atoms at rest. Vzz is the tensor's principal value of largest size. A coupling is the size of eQVzz/h, for the isotope's tabulated quadrupole moment Q (Stone, IAEA, INDC(NDS)-0833, 2021). A site's number counts its element's sites in the structure's order.", "Our tests had no ²H. Where water or a CH₃, NH₃ or NH₄ group turns, a measured coupling is an average, and can be far smaller.", "The remaining notes are on the crystal's structure and ground state.", "In a crystal of molecules, the gap in r²SCAN+rVV10 was typically 35 to 45% narrower than by G₀W₀ in our tests."], "caution": "Some of these results are doubtful; see the notes after them.", "values": {"sites": {"Zn": {"Vzz_1e21_V_per_m2": -1.89, "asymmetry": 0.7, "Vzz_axis": "at 12° to its shortest bond (to O)", "isotope": "67Zn", "quadrupole_coupling_size_MHz": 5.59, "highest_NQR_line_MHz": 1.55}, "H1": {"Vzz_1e21_V_per_m2": 3.84, "asymmetry": 0.12, "isotope": "2H", "quadrupole_coupling_size_MHz": 0.266, "highest_NQR_line_MHz": 0.207}, "H2": {"Vzz_1e21_V_per_m2": 3.81, "asymmetry": 0.11, "isotope": "2H", "quadrupole_coupling_size_MHz": 0.263, "highest_NQR_line_MHz": 0.205}, "H3": {"Vzz_1e21_V_per_m2": 2.84, "asymmetry": 0.04, "isotope": "2H", "quadrupole_coupling_size_MHz": 0.197, "highest_NQR_line_MHz": 0.149}, "H4": {"Vzz_1e21_V_per_m2": 3.62, "asymmetry": 0.1, "isotope": "2H", "quadrupole_coupling_size_MHz": 0.25, "highest_NQR_line_MHz": 0.194}, "H5": {"Vzz_1e21_V_per_m2": 3.04, "asymmetry": 0.18, "isotope": "2H", "quadrupole_coupling_size_MHz": 0.21, "highest_NQR_line_MHz": 0.167}, "H6": {"Vzz_1e21_V_per_m2": 3.27, "asymmetry": 0.12, "isotope": "2H", "quadrupole_coupling_size_MHz": 0.226, "highest_NQR_line_MHz": 0.176}, "H7": {"Vzz_1e21_V_per_m2": 3.39, "asymmetry": 0.12, "isotope": "2H", "quadrupole_coupling_size_MHz": 0.234, "highest_NQR_line_MHz": 0.183}, "H8": {"Vzz_1e21_V_per_m2": 3.07, "asymmetry": 0.15, "isotope": "2H", "quadrupole_coupling_size_MHz": 0.212, "highest_NQR_line_MHz": 0.167}, "H9": {"Vzz_1e21_V_per_m2": 3.41, "asymmetry": 0.12, "isotope": "2H", "quadrupole_coupling_size_MHz": 0.235, "highest_NQR_line_MHz": 0.184}, "H10": {"Vzz_1e21_V_per_m2": 2.8, "asymmetry": 0.06, "isotope": "2H", "quadrupole_coupling_size_MHz": 0.193, "highest_NQR_line_MHz": 0.148}, "H11": {"Vzz_1e21_V_per_m2": 3.61, "asymmetry": 0.12, "isotope": "2H", "quadrupole_coupling_size_MHz": 0.249, "highest_NQR_line_MHz": 0.194}, "H12": {"Vzz_1e21_V_per_m2": 2.84, "asymmetry": 0.07, "isotope": "2H", "quadrupole_coupling_size_MHz": 0.196, "highest_NQR_line_MHz": 0.151}, "H13": {"Vzz_1e21_V_per_m2": 3.48, "asymmetry": 0.1, "isotope": "2H", "quadrupole_coupling_size_MHz": 0.241, "highest_NQR_line_MHz": 0.187}, "H14": {"Vzz_1e21_V_per_m2": 2.85, "asymmetry": 0.1, "isotope": "2H", "quadrupole_coupling_size_MHz": 0.197, "highest_NQR_line_MHz": 0.153}, "H15": {"Vzz_1e21_V_per_m2": 3.64, "asymmetry": 0.1, "isotope": "2H", "quadrupole_coupling_size_MHz": 0.251, "highest_NQR_line_MHz": 0.195}, "C1": {"Vzz_1e21_V_per_m2": -1.02, "asymmetry": 0.8}, "C2": {"Vzz_1e21_V_per_m2": -1.72, "asymmetry": 0.32}, "C3": {"Vzz_1e21_V_per_m2": 3.6, "asymmetry": 0.2}, "C4": {"Vzz_1e21_V_per_m2": 3.49, "asymmetry": 0.85}, "C5": {"Vzz_1e21_V_per_m2": -3.6, "asymmetry": 0.43}, "C6": {"Vzz_1e21_V_per_m2": 3.53, "asymmetry": 0.19}, "C7": {"Vzz_1e21_V_per_m2": 2.18, "asymmetry": 0.29}, "O1": {"Vzz_1e21_V_per_m2": -12.7, "asymmetry": 0.45, "isotope": "17O", "quadrupole_coupling_size_MHz": 7.84, "highest_NQR_line_MHz": 2.27}, "O2": {"Vzz_1e21_V_per_m2": -13.5, "asymmetry": 0.76, "isotope": "17O", "quadrupole_coupling_size_MHz": 8.37, "highest_NQR_line_MHz": 2.3}, "O3": {"Vzz_1e21_V_per_m2": 12.4, "asymmetry": 0.14, "isotope": "17O", "quadrupole_coupling_size_MHz": 7.66, "highest_NQR_line_MHz": 2.29}, "O4": {"Vzz_1e21_V_per_m2": -13.4, "asymmetry": 0.71, "isotope": "17O", "quadrupole_coupling_size_MHz": 8.3, "highest_NQR_line_MHz": 2.31}, "O5": {"Vzz_1e21_V_per_m2": -12.3, "asymmetry": 0.83, "isotope": "17O", "quadrupole_coupling_size_MHz": 7.59, "highest_NQR_line_MHz": 2.06}, "O6": {"Vzz_1e21_V_per_m2": -13.3, "asymmetry": 0.83, "isotope": "17O", "quadrupole_coupling_size_MHz": 8.21, "highest_NQR_line_MHz": 2.23}, "O7": {"Vzz_1e21_V_per_m2": 13.9, "asymmetry": 0.56, "isotope": "17O", "quadrupole_coupling_size_MHz": 8.59, "highest_NQR_line_MHz": 2.44}, "O8": {"Vzz_1e21_V_per_m2": 13.3, "asymmetry": 0.19, "isotope": "17O", "quadrupole_coupling_size_MHz": 8.23, "highest_NQR_line_MHz": 2.45}, "O9": {"Vzz_1e21_V_per_m2": 12.9, "asymmetry": 0.16, "isotope": "17O", "quadrupole_coupling_size_MHz": 7.99, "highest_NQR_line_MHz": 2.38}, "O10": {"Vzz_1e21_V_per_m2": 12.5, "asymmetry": 0.09, "isotope": "17O", "quadrupole_coupling_size_MHz": 7.75, "highest_NQR_line_MHz": 2.32}, "O11": {"Vzz_1e21_V_per_m2": -12.1, "asymmetry": 0.93, "isotope": "17O", "quadrupole_coupling_size_MHz": 7.47, "highest_NQR_line_MHz": 2.0}, "S": {"Vzz_1e21_V_per_m2": -2.1, "asymmetry": 0.62, "isotope": "33S", "quadrupole_coupling_size_MHz": 3.52, "highest_NQR_line_MHz": 1.87}}}, "structure": {"cell": {"a": 6.469, "b": 6.934, "c": 14.426, "alpha": 93.08, "beta": 97.36, "gamma": 102.87}, "sites": [["Zn", "1a", 0, 0, 0], ["H", "2i", 0.0948, 0.0955, 0.1921], ["H", "2i", 0.1003, 0.5225, 0.1317], ["H", "2i", 0.184, 0.7425, 0.2915], ["H", "2i", 0.2155, 0.2969, 0.9237], ["H", "2i", 0.2068, 0.8805, 0.6543], ["H", "2i", 0.2582, 0.3459, 0.0312], ["H", "2i", 0.2196, 0.7181, 0.0193], ["H", "2i", 0.2785, 0.0245, 0.1476], ["H", "2i", 0.3013, 0.8535, 0.9386], ["H", "2i", 0.3571, 0.3927, 0.5594], ["H", "2i", 0.3484, 0.6043, 0.1563], ["H", "2i", 0.42, 0.8719, 0.4404], ["H", "2i", 0.4084, 0.8274, 0.8042], ["H", "2i", 0.4193, 0.3359, 0.3391], ["H", "2i", 0.4103, 0.0544, 0.8192], ["C", "2i", 0.0565, 0.2612, 0.4756], ["C", "2i", 0.1014, 0.3337, 0.6431], ["C", "2i", 0.118, 0.7404, 0.3569], ["C", "2i", 0.1474, 0.2614, 0.3875], ["C", "2i", 0.1649, 0.8161, 0.5245], ["C", "2i", 0.1876, 0.3351, 0.5601], ["C", "2i", 0.2504, 0.8132, 0.4402], ["O", "2i", 0.0372, 0.2003, 0.3105], ["O", "2i", 0.1215, 0.007, 0.1428], ["O", "2i", 0.1451, 0.4269, 0.8225], ["O", "2i", 0.1776, 0.7992, 0.9698], ["O", "2i", 0.2533, 0.2401, 0.9822], ["O", "2i", 0.2336, 0.5456, 0.1052], ["O", "2i", 0.2953, 0.8953, 0.6029], ["O", "2i", 0.3556, 0.3318, 0.3985], ["O", "2i", 0.4063, 0.6154, 0.7348], ["O", "2i", 0.4146, 0.2773, 0.762], ["O", "2i", 0.4529, 0.9441, 0.8496], ["S", "2i", 0.2759, 0.4182, 0.7483]], "relaxed_in": "r²SCAN+rVV10", "starting_structure": "a measured one from the Crystallography Open Database"}, "ground_state": {"method": "r²SCAN+rVV10", "program": "dft", "energy_above_hull_meV_per_atom": 94, "magnetic_order": "none"}, "notes_on_the_results": {"notes": ["Where the asymmetry is near 1, Vzz's sign and axis say little.", "The remaining notes are on the crystal's structure and ground state.", "Its volume ends 7% smaller than in the measured structure from which it began. The calculation leaves out thermal and zero-point expansion."]}, "run_times": {"this_property": ["r²SCAN+rVV10 single point with electric field gradients (69 atoms, 72 k-points): 48 s on 16 vCPUs (Intel Xeon)."]}}